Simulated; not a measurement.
{"formula": "KOH·H2O", "space_group": "P2_1/c", "property": "large polarons", "method": {"name": "r²SCAN, by Fröhlich's model and Feynman's solution of it, from the band masses, the Born charges and the vibrations at Γ", "program": "dft", "known_error": "In our tests on six simple semiconductors and halides, the electrons' coupling lay within 20% of the value that follows from measurements in five (listed by Devreese, arXiv:cond-mat/0004497) and was half of it in CuCl (whose measured phonon we took from memory), and holes, edges of d or f bands and compounds of Pb, Bi or Po weren't tested."}, "notes": ["Masses are in electron masses, at the polar phonons' energy from each band edge, and α is the Fröhlich coupling. The model leaves out short-range forces, which can trap a carrier whatever its α.", "Here k is in the reciprocal vectors of the cell that is given.", "The remaining notes are on the crystal's structure and ground state.", "The gap in r²SCAN is typically 20 to 30% too narrow, by our tests."], "caution": "Some of these results are doubtful; see the notes after them.", "structure": {"cell": {"a": 5.817, "b": 5.734, "c": 7.827, "beta": 109.53}, "sites": [["K", "4e", 0.2031, 0.2448, 0.4248], ["O", "4e", 0.1552, 0.7438, 0.4142], ["O", "4e", 0.4448, 0.6368, 0.7372], ["H", "4e", 0.269, 0.701, 0.5399], ["H", "4e", 0.2685, 0.7089, 0.8462], ["H", "4e", 0.488, 0.0271, 0.2469]], "relaxed_in": "r²SCAN", "starting_structure": "a calculated one from the Materials Project"}, "values": {"electron_frohlich_coupling": 3.52, "electron_polaron_binding_meV": 190, "electron_polaron_mass_m_e": 1.1, "hole_frohlich_coupling": 12.0, "hole_polaron_binding_meV": null, "hole_polaron_mass_m_e": null, "mean_longitudinal_polar_phonon_meV": 51}, "ground_state": {"method": "r²SCAN", "program": "dft", "energy_above_hull_meV_per_atom": 0, "magnetic_order": "none"}, "notes_on_the_results": {"notes": ["ε∞ is 2.27 and ε₀ is 6.33, and 1/ε∞ − 1/ε₀, as a mean over directions, is 0.282. The longitudinal polar modes that screen most lie between 24 and 340 meV. One mean stands for them only roughly.", "Electrons, at Γ: the conductivity mass is 0.48, and α uses ⟨√m⟩² = 0.48. Summed over the polar modes, α is 3.52, and with a mean phonon of 51 meV the length √(ħ/2mω) is 12.4 Å. The polaron is bound by 190 meV, and its mass is 1.1.", "Holes, at the zone-boundary point k = (0.5, 0, 0): the conductivity mass is 4.9, and α uses ⟨√m⟩² = 5.6. Summed over the polar modes, α is 11.98, and with a mean phonon of 51 meV the length √(ħ/2mω) is 3.7 Å. The polaron is bound by 916 meV, and its mass is 2300. With the band's anisotropy, the coupling is taken to add to the polaron's mass as α = 13.40 would in a round band. By direction and band, the masses run from about 3.3 to 17 or more, so one mass stands for them only roughly. The polaron's binding and mass count as no value, since so strongly coupled a carrier may well trap itself and hop, which a large polaron's model doesn't describe. At Γ the valence bands are within 0.04 eV of this edge, which a parabola with that conductivity mass wouldn't be, so the holes' values are rough."]}, "run_times": {"this_property": ["r²SCAN DFPT Γ-point phonons, permittivity and Born charges with their ground state (24 atoms, 36 k-points, further k-points of its own for the field's response): 30 s on 16 vCPUs (AMD EPYC).", "r²SCAN single point with band energies, 2 runs (24 atoms, 36 k-points, bands at 105 k-points): 7 to 8 s each on 16 vCPUs (AMD EPYC).", "r²SCAN single point with band energies, 2 runs (24 atoms, 36 k-points, bands at 11 k-points): 9 s each on 4 vCPUs (AMD EPYC).", "Together these used 13 vCPU-minutes."]}}